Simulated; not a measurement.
{"formula": "RhAsS", "space_group": "Pca2_1", "property": "Seebeck coefficient against doping and temperature", "of": {"carriers": "electrons"}, "method": {"name": "Boltzmann equation at a constant relaxation time, on r²SCAN's bands with spin–orbit coupling", "program": "The DFT code and BoltzTraP2 26.3.1", "known_error": "In our only tests with gaps over 1 eV in r²SCAN, on three oxides and TiCoSb, whose gaps reach 2.2 eV, it fell short of all 14 measured coefficients, typically by a third."}, "notes": ["BoltzTraP2 interpolated the bands from 575 k-points that symmetry leaves distinct, and misses further points near the edges by about 3 meV.", "Each mass is that of one parabolic band with as many electrons and the same conductivity or Seebeck coefficient. Those are of the electrons alone, and count the undoped crystal's own among them.", "The values without an axis are for grains of all orientations side by side.", "While one sign of carrier conducts, the coefficient depends on how the relaxation time changes with energy, and not on its length. The second set of values has scattering in proportion to the density of states, which in doped crystals missed measurements by more, nearly always falling short, and sometimes had the wrong sign.", "Doping only moves the Fermi level in the static crystal's bands, which is crude at 10²¹ per cm³. Phonon drag and polarons are left out, and whether the crystal can be so doped or so heated isn't calculated.", "The remaining notes are on the crystal's structure and ground state.", "The gap in r²SCAN is typically 20 to 30% too narrow, by our tests."], "caution": "Some of these results are doubtful; see the notes after them.", "values": {"net_doping_per_cm3": [1e+18, 1e+19, 1e+20, 1e+21], "seebeck_coefficient_microvolt_per_K": {"300 K": [-559, -365, -198, -102], "600 K": [-725, -528, -336, -176], "900 K": [-768, -602, -406, -223]}, "seebeck_coefficient_with_scattering_by_density_of_states_microvolt_per_K": {"300 K": [-441, -248, -80, -5], "600 K": [-587, -390, -200, -71], "900 K": [-657, -483, -290, -136]}, "seebeck_coefficient_by_axis_microvolt_per_K": {"a": {"300 K": [-548, -354, -189, -102], "600 K": [-722, -524, -334, -178], "900 K": [-766, -602, -406, -224]}, "b": {"300 K": [-577, -384, -218, -107], "600 K": [-739, -541, -349, -181], "900 K": [-769, -610, -413, -227]}, "c": {"300 K": [-557, -363, -194, -98], "600 K": [-719, -521, -330, -171], "900 K": [-769, -597, -401, -219]}}, "conductivity_over_relaxation_time_1e18_per_ohm_m_s": {"300 K": [0.044, 0.43, 3.8, 23], "600 K": [0.026, 0.26, 2.5, 21], "900 K": [0.022, 0.21, 2.1, 19]}, "conductivity_over_relaxation_time_by_axis_1e18_per_ohm_m_s": {"a": {"300 K": [0.044, 0.43, 3.6, 20], "600 K": [0.025, 0.24, 2.4, 19], "900 K": [0.02, 0.2, 2.0, 18]}, "b": {"300 K": [0.03, 0.3, 2.8, 20], "600 K": [0.021, 0.21, 2.0, 18], "900 K": [0.018, 0.18, 1.8, 17]}, "c": {"300 K": [0.058, 0.57, 5.0, 28], "600 K": [0.033, 0.33, 3.2, 25], "900 K": [0.027, 0.26, 2.6, 23]}}, "undoped_seebeck_coefficient_microvolt_per_K": {"900 K": 149}, "undoped_seebeck_coefficient_with_scattering_by_density_of_states_microvolt_per_K": {"900 K": 73}, "undoped_seebeck_coefficient_by_axis_microvolt_per_K": {"a": {"900 K": 175}, "b": {"900 K": 237}, "c": {"900 K": 51}}, "undoped_conductivity_over_relaxation_time_1e18_per_ohm_m_s": {"900 K": 0.0056}, "undoped_conductivity_over_relaxation_time_by_axis_1e18_per_ohm_m_s": {"a": {"900 K": 0.0054}, "b": {"900 K": 0.0053}, "c": {"900 K": 0.0061}}, "undoped_carriers_of_each_sign_per_cm3": {"900 K": 1.1e+17}, "fermi_level_above_the_conduction_band_bottom_eV": {"300 K": [-0.09, -0.03, 0.04, 0.13], "600 K": [-0.28, -0.16, -0.04, 0.1], "900 K": [-0.5, -0.32, -0.14, 0.05]}, "conductivity_mass_in_electron_masses": {"300 K": [0.64, 0.65, 0.75, 1.2], "600 K": [1.1, 1.1, 1.1, 1.4], "900 K": [1.3, 1.3, 1.3, 1.5]}, "seebeck_mass_in_electron_masses": {"300 K": [1.7, 1.7, 2.0, 3.7], "600 K": [3.0, 3.0, 3.2, 3.9], "900 K": [3.6, 3.6, 3.6, 3.9]}, "highest_power_factor_over_relaxation_time_1e10_W_per_m_K2_s": {"300 K": 24, "600 K": 64, "900 K": 96}, "doping_at_that_power_factor_per_cm3": {"300 K": 1e+21, "600 K": 1e+21, "900 K": 1e+21}, "seebeck_coefficient_at_that_power_factor_microvolt_per_K": {"300 K": -102, "600 K": -176, "900 K": -223}, "gap_of_these_bands_eV": 1.35}, "structure": {"cell": {"a": 5.808, "b": 5.818, "c": 5.8}, "sites": [["Rh", "4a", 0.0001, 0.2469, 0], ["As", "4a", 0.1145, 0.6339, 0.1146], ["S", "4a", 0.1133, 0.1366, 0.3875]], "relaxed_in": "r²SCAN", "starting_structure": "a calculated one from the Open Quantum Materials Database"}, "ground_state": {"method": "r²SCAN", "program": "dft", "energy_above_hull_meV_per_atom": 0, "magnetic_order": "none"}, "notes_on_the_results": {"notes": ["The undoped crystal's own electrons and holes change the coefficient by 10 μV/K or more up to 10¹⁸ per cm³ at 900 K, and the second set's often at heavier doping and lower temperature too. Those values hang on the gap, and on giving electrons and holes the same relaxation time. r²SCAN usually makes a gap too narrow. HSE06 gives these bands a gap of 1.83 eV.", "The bands have a gap of 1.35 eV, against a gap of 1.36 eV without spin–orbit coupling.", "Within 0.3 eV of their bottom, the conduction bands have minima at a point near k = (0.42, 0.5, 0.4) (4 valleys, in one spin–orbit branch), at a point near k = (0.42, 0.5, 0.4) (4 valleys, in one spin–orbit branch, 0.03 eV higher), at Γ (one valley, 0.09 eV higher), at a point near k = (0.5, 0.5, 0.42) (2 valleys, in one spin–orbit branch, 0.14 eV higher) and further off at other points. Here k is in the reciprocal axes of the conventional cell. Valleys with a barrier of under 15 meV between them count as one. Where the coupling parts the spins, a valley that is named for a point may lie beside it.", "The undoped values hang on the gap, and the coefficient above all on the assumption that electrons and holes have the same relaxation time. At 300 and 600 K the gap is too wide for the sums to give them.", "The highest power factor is sought among the dopings of 10¹⁷ to 10²¹ per cm³ that give the coefficient the carriers' own sign, and leave the Fermi level within 0.5 eV of the gap. At 300, 600 and 900 K it is still rising at one of those limits."]}, "run_times": {"this_property": ["r²SCAN+SOC single point with band energies, 6 runs (12 atoms, 54 k-points): from 24 s (bands at 45 k-points) to 43 s (bands at 126 k-points) on 16 vCPUs (AMD EPYC), summing to 3.5 min.", "BoltzTraP2, band interpolation and Boltzmann transport (12 atoms, 24 bands, 575 irreducible k-points): 30 s on 4 vCPUs (AMD EPYC).", "BoltzTraP2, band interpolation and search for valleys (12 atoms, 24 bands, 575 irreducible k-points): 27 s on 4 vCPUs (AMD EPYC).", "Together these used 60 vCPU-minutes."]}}